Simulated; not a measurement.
{"material": "amorphous SiO₂/largely crystalline HfO₂ with an oxide layer of 50% Sm and 50% Sr", "family": "dipole layers between amorphous silica and largely crystalline hafnia", "design": {"dopant": "Sm", "codopant": "Sr", "share": 50}, "added_cations_1e14_per_cm2": {"Sm": 3.63, "Sr": 3.63}, "method": "Learned potentials made this structure. NEP89 quenched the two films, and PET-MAD relaxed them, and then, with every mass set to 25 u, melted the middle of the stack at 5000 K, held it at 3200 K for 4.5 ps, cooled it to 1400 K in 9 ps and then to 100 K, and relaxed it. r²SCAN in our DFT code at 500 eV (PAW, Γ point, dipole correction) then relaxed it for up to 12 steps, towards 0.12 eV/Å. Atoms tagged 0 stayed where the potentials put them, and those tagged 2 moved as one body. The undoped stacks' and crystalline oxides' values were calculated beforehand in our DFT code, with the same PAW files. A threshold shift is the vacuum step of a blank, which is the same stack with a layer of HfO₂, less this stack's. The learned potential is poor for open 4f shells, so it melted Y in place of Sm, and only the DFT relaxation tells the two apart. There Sm is trivalent, with its 4f electrons held in the core, so their levels are left out of the gap.", "check_against_measurements": "This method missed its check: for six elements, differences between mean shifts were 0.32 V off, where 0.25 was allowed and predicting no change gives 0.44. That supports a large change's direction, and not its size. The other quantities are unchecked. No measured shift was compared for Sm. Measured with Sr alone, in other stacks: the most negative of five caps of unknown dose (Kirsch et al., Applied Physics Letters, 2008), whose shifts were 0.25 to 0.6 V in size (Sivasubramani et al., VLSI Symposium 2007).", "limits": "There is no silicon channel, gate metal or fixed charge, and the layer was put at the interface by hand. The potentials have no explicit long-range electrostatics. PET-MAD's energies favour large dipoles more than r²SCAN's do, so it probably exaggerates differences between layers. The slab's free faces can set its gap. The melt's height is fixed by an assumed volume for each oxide, which the added thickness mostly repeats.", "note": "This is one small glass. Its step scatters from glass to glass by 0.6 to 1.2 V, depending on the layer, so only the mean of many is a prediction. A state's shares are as our DFT code divides it among the atoms, and another division would give other shares.", "caution": "Some of these results are doubtful; see the notes after them.", "zero_of_the_shifts": "The blank only adds HfO₂ to HfO₂, which should shift nothing, yet its vacuum step lies 0.26 ± 0.05 V from that of the stack with no layer, for an unknown cause. So the zero of these shifts is unsure by about that much, and those from the blank were mostly more negative than the measured ones.", "threshold_shift_of_all_cells_V": {"mean": -0.923, "standard_error": 0.067, "cells": 128, "mean_from_the_stack_with_no_layer": -0.659}, "r2SCAN": {"vacuum_step_hafnia_less_silica_eV": -1.03, "slab_gap_eV": 4.114, "highest_filled_state_shares": {"O": 0.94, "Si": 0.04, "Hf": 0.0, "Sm": 0.0, "Sr": 0.02}, "lowest_empty_state_shares": {"O": 0.5, "Si": 0.04, "Hf": 0.03, "Sm": 0.31, "Sr": 0.13}, "threshold_shift_V": 0.234, "largest_force_left_eV_per_angstrom": 0.103, "dopants": {"Sm": {"effective_coordination_number": 5.25, "oxygen_bond_angstrom": 2.326, "share_of_its_oxygens_on_Si": 0.61, "share_of_its_oxygens_on_Hf": 0.44}, "Sr": {"effective_coordination_number": 5.04, "oxygen_bond_angstrom": 2.52, "share_of_its_oxygens_on_Si": 0.56, "share_of_its_oxygens_on_Hf": 0.44}}, "Si_O_Si_bridges": 42, "oxygens_on_one_Si": 12, "O_O_bonds": 0}, "structure_from_the_learned_potentials": {"cell_angstrom": [10.5, 10.5, 29.0], "elements": "O Si O O Si O O O Si O O O Si Si O O Si O O Si Si Si O O O O O O O Si Si O O Si O Si Si O Si O O O O O O O Si O O Si O Si O Si O Si O O O Si O O O Si O O Si Si O O O O O O Hf O O Hf O Hf O Hf O O Hf O O O O O O Hf O O Hf Hf O O Hf O Hf O O O O O O Hf Hf Hf O Hf O Hf Hf O Hf O O O O Hf O O O Hf Hf O O Hf O O O Hf O O Hf O O O Hf O O O Sm O Sr O O Sr Sr O Sm O Sm O O O Sm O O Sr", "tags": "111010011110011110000000011011011100110100001000111110100110100100001011222122221211212122112121111122112111112221121122112212211222121112221221111111111111111111", "positions_angstrom": [[0.555, 8.187, 12.483], [0.688, 8.716, 10.951], [5.948, 6.096, 9.113], [5.727, 4.44, 7.249], [6.124, 7.132, 13.749], [9.86, 3.636, 5.849], [4.069, 10.345, 7.588], [7.41, 8.104, 10.346], [1.216, 4.65, 15.314], [6.889, 3.823, 9.667], [4.69, 8.039, 9.912], [3.89, 1.062, 5.245], [5.192, 7.603, 6.033], [6.028, 1.032, 10.893], [0.854, 4.99, 10.062], [3.185, 5.912, 9.205], [1.535, 6.151, 9.272], [2.062, 2.992, 5.598], [9.553, 6.292, 6.007], [6.739, 4.906, 8.406], [4.602, 10.347, 6.042], [10.162, 10.208, 6.475], [0.714, 2.523, 7.785], [4.682, 3.587, 5.161], [3.867, 2.398, 7.504], [5.732, 7.616, 12.261], [1.752, 9.922, 11.057], [0.279, 1.008, 5.678], [9.035, 2.506, 9.036], [8.549, 8.673, 9.333], [3.622, 2.554, 5.884], [7.161, 5.869, 13.615], [5.524, 2.022, 12.061], [5.913, 8.435, 10.892], [6.201, 0.14, 6.21], [4.479, 6.776, 8.877], [0.879, 8.676, 14.015], [0.566, 1.569, 10.246], [4.22, 1.172, 8.53], [3.115, 1.196, 9.75], [7.399, 4.626, 5.273], [4.439, 8.884, 5.335], [8.222, 4.952, 7.72], [5.248, 6.187, 5.238], [5.587, 1.286, 9.336], [1.017, 6.368, 7.714], [5.783, 4.693, 5.656], [9.318, 7.638, 8.343], [2.44, 8.234, 14.461], [3.11, 6.808, 14.847], [6.886, 8.195, 14.698], [1.987, 1.009, 10.92], [0.029, 5.419, 16.2], [8.778, 4.847, 6.173], [2.106, 1.789, 12.323], [7.301, 9.563, 6.713], [8.658, 9.953, 5.934], [4.633, 6.494, 14.219], [0.732, 10.261, 14.274], [10.303, 7.266, 7.098], [7.618, 1.307, 10.737], [10.142, 0.188, 8.029], [4.367, 7.405, 7.404], [8.054, 2.805, 10.264], [7.586, 9.566, 8.315], [0.325, 8.695, 6.445], [10.347, 1.604, 8.796], [0.586, 2.57, 6.17], [8.472, 3.529, 11.661], [6.732, 8.081, 6.31], [9.726, 9.201, 10.348], [1.327, 7.604, 9.997], [8.753, 9.414, 21.825], [5.254, 6.691, 22.024], [1.754, 8.165, 23.41], [7.119, 7.959, 19.808], [3.496, 1.77, 23.833], [0.0, 0.329, 22.303], [5.247, 4.162, 21.827], [0.0, 5.578, 22.31], [8.706, 7.55, 17.551], [5.256, 8.165, 23.414], [3.502, 5.291, 20.209], [6.913, 5.557, 16.442], [7.002, 0.327, 22.311], [1.756, 0.271, 18.261], [6.999, 1.767, 23.839], [6.897, 2.724, 19.876], [0.004, 9.46, 23.777], [1.752, 6.691, 22.022], [2.438, 3.736, 15.908], [8.698, 3.848, 19.744], [1.75, 1.441, 22.018], [0.188, 2.796, 19.637], [8.748, 2.914, 23.414], [1.756, 9.223, 19.661], [3.577, 0.046, 20.08], [5.32, 2.556, 17.856], [6.976, 1.253, 18.28], [3.468, 8.055, 19.957], [1.748, 2.913, 23.411], [7.007, 9.461, 23.787], [1.751, 5.29, 18.276], [7.295, 1.156, 16.257], [3.503, 7.021, 23.833], [10.39, 7.98, 19.756], [1.717, 7.822, 18.118], [5.186, 3.804, 19.68], [10.402, 1.215, 18.405], [3.428, 6.649, 18.467], [10.5, 1.766, 23.835], [3.501, 5.578, 22.308], [8.752, 6.692, 22.023], [3.675, 1.142, 18.094], [1.77, 4.046, 19.792], [8.75, 1.444, 22.021], [0.014, 6.458, 18.35], [5.256, 7.66, 18.207], [3.506, 9.463, 23.785], [0.005, 7.019, 23.838], [8.688, 2.46, 18.224], [8.735, 9.118, 19.741], [5.259, 9.412, 21.828], [5.252, 1.44, 22.025], [6.939, 5.245, 20.096], [8.754, 8.165, 23.411], [7.001, 5.576, 22.312], [10.497, 5.316, 20.179], [5.999, 3.349, 14.586], [3.501, 0.327, 22.308], [6.991, 4.209, 23.788], [1.758, 9.412, 21.824], [8.819, 10.385, 18.17], [5.248, 2.915, 23.413], [7.004, 0.02, 20.11], [10.494, 0.016, 20.181], [5.284, 9.111, 19.694], [8.742, 4.164, 21.83], [7.005, 7.017, 23.839], [1.748, 4.162, 21.828], [6.946, 6.414, 18.341], [10.493, 4.209, 23.784], [3.496, 4.212, 23.785], [8.799, 5.165, 18.296], [4.906, 4.481, 16.124], [5.754, 9.996, 11.326], [9.085, 10.035, 15.759], [5.303, 10.432, 18.116], [10.201, 7.998, 14.902], [0.49, 3.72, 11.885], [8.688, 3.308, 16.014], [5.063, 5.158, 18.224], [8.54, 6.71, 15.417], [3.466, 1.127, 16.089], [6.491, 3.965, 12.627], [0.354, 3.588, 14.387], [3.478, 6.434, 16.377], [3.308, 2.77, 19.383], [1.653, 1.666, 14.895], [0.027, 1.526, 16.428], [2.002, 5.722, 14.31], [5.475, 0.952, 14.705]]}, "structure_after_r2SCAN": {"cell_angstrom": [10.5, 10.5, 29.0], "elements": "O Si O O Si O O O Si O O O Si Si O O Si O O Si Si Si O O O O O O O Si Si O O Si O Si Si O Si O O O O O O O Si O O Si O Si O Si O Si O O O Si O O O Si O O Si Si O O O O O O Hf O O Hf O Hf O Hf O O Hf O O O O O O Hf O O Hf Hf O O Hf O Hf O O O O O O Hf Hf Hf O Hf O Hf Hf O Hf O O O O Hf O O O Hf Hf O O Hf O O O Hf O O Hf O O O Hf O O O Sm O Sr O O Sr Sr O Sm O Sm O O O Sm O O Sr", "tags": "111010011110011110000000011011011100110100001000111110100110100100001011222122221211212122112121111122112111112221121122112212211222121112221221111111111111111111", "positions_angstrom": [[0.564, 7.904, 12.261], [0.697, 8.697, 10.858], [5.944, 6.085, 9.127], [5.727, 4.44, 7.249], [5.968, 6.991, 13.646], [9.86, 3.636, 5.849], [4.069, 10.345, 7.588], [7.415, 8.066, 10.329], [1.048, 4.386, 15.124], [6.86, 3.788, 9.632], [4.694, 8.076, 9.851], [3.89, 1.062, 5.245], [5.192, 7.603, 6.033], [5.984, 0.99, 10.826], [0.826, 5.14, 10.098], [3.196, 5.901, 9.217], [1.561, 6.221, 9.25], [2.062, 2.992, 5.598], [9.553, 6.292, 6.007], [6.739, 4.906, 8.406], [4.602, 10.347, 6.042], [10.162, 10.208, 6.475], [0.714, 2.523, 7.785], [4.682, 3.587, 5.161], [3.867, 2.398, 7.504], [5.636, 7.571, 12.182], [1.706, 9.933, 11.102], [0.279, 1.008, 5.678], [9.0, 2.451, 9.006], [8.544, 8.664, 9.323], [3.622, 2.554, 5.884], [7.04, 5.775, 13.454], [5.272, 1.916, 11.908], [5.914, 8.404, 10.852], [6.201, 0.14, 6.21], [4.479, 6.776, 8.877], [0.775, 8.366, 13.818], [0.57, 1.588, 10.234], [4.22, 1.172, 8.53], [3.128, 1.178, 9.752], [7.399, 4.626, 5.273], [4.439, 8.884, 5.335], [8.222, 4.952, 7.72], [5.248, 6.187, 5.238], [5.632, 1.217, 9.252], [1.017, 6.368, 7.714], [5.783, 4.693, 5.656], [9.318, 7.638, 8.343], [2.303, 7.911, 14.322], [2.972, 6.466, 14.627], [6.683, 8.039, 14.637], [1.979, 1.003, 10.899], [-0.052, 5.222, 16.023], [8.778, 4.847, 6.173], [2.103, 1.794, 12.289], [7.301, 9.563, 6.713], [8.658, 9.953, 5.934], [4.484, 6.257, 13.956], [0.59, 9.95, 13.965], [10.303, 7.266, 7.098], [7.564, 1.361, 10.805], [10.142, 0.188, 8.029], [4.367, 7.405, 7.404], [8.055, 2.814, 10.24], [7.586, 9.566, 8.315], [0.325, 8.695, 6.445], [10.347, 1.604, 8.796], [0.586, 2.57, 6.17], [8.486, 3.584, 11.589], [6.732, 8.081, 6.31], [9.721, 9.216, 10.321], [1.42, 7.754, 9.792], [8.564, 8.871, 21.524], [5.065, 6.148, 21.723], [1.566, 7.622, 23.109], [6.896, 7.454, 19.6], [3.307, 1.226, 23.532], [-0.188, -0.214, 22.002], [5.058, 3.619, 21.526], [-0.188, 5.035, 22.01], [8.518, 7.138, 17.497], [5.067, 7.622, 23.113], [3.316, 4.772, 19.933], [6.714, 5.151, 16.225], [6.813, -0.216, 22.01], [1.583, -0.198, 17.915], [6.811, 1.224, 23.538], [6.722, 2.206, 19.599], [-0.185, 8.917, 23.476], [1.563, 6.148, 21.721], [2.25, 3.444, 15.691], [8.533, 3.348, 19.436], [1.562, 0.898, 21.717], [0.021, 2.294, 19.287], [8.559, 2.371, 23.114], [1.567, 8.752, 19.362], [3.376, -0.448, 19.783], [5.155, 2.103, 17.596], [6.797, 0.758, 17.993], [3.279, 7.566, 19.693], [1.559, 2.37, 23.11], [6.818, 8.918, 23.486], [1.589, 4.811, 18.029], [7.07, 0.775, 15.953], [3.314, 6.478, 23.532], [10.242, 7.487, 19.544], [1.536, 7.351, 17.857], [5.018, 3.292, 19.417], [10.195, 0.713, 18.074], [3.248, 6.172, 18.227], [10.311, 1.223, 23.534], [3.313, 5.035, 22.008], [8.564, 6.148, 21.722], [3.498, 0.663, 17.806], [1.597, 3.525, 19.503], [8.562, 0.901, 21.72], [-0.14, 5.981, 18.147], [5.07, 7.189, 17.937], [3.317, 8.92, 23.484], [-0.184, 6.476, 23.537], [8.489, 1.962, 17.942], [8.544, 8.58, 19.376], [5.07, 8.869, 21.528], [5.063, 0.897, 21.724], [6.776, 4.712, 19.819], [8.566, 7.622, 23.11], [6.812, 5.033, 22.011], [10.306, 4.784, 19.895], [6.027, 3.03, 14.352], [3.312, -0.216, 22.007], [6.802, 3.666, 23.487], [1.569, 8.869, 21.523], [8.615, 9.892, 17.802], [5.059, 2.372, 23.112], [6.839, -0.499, 19.788], [10.29, -0.488, 19.845], [5.099, 8.626, 19.404], [8.553, 3.621, 21.529], [6.816, 6.474, 23.538], [1.559, 3.619, 21.527], [6.736, 5.934, 18.132], [10.304, 3.666, 23.483], [3.308, 3.669, 23.484], [8.635, 4.661, 17.975], [4.667, 3.902, 15.934], [5.813, 9.958, 11.315], [8.832, 9.749, 15.318], [5.106, 9.956, 17.821], [10.069, 7.707, 14.659], [0.486, 3.796, 11.855], [8.417, 2.912, 15.755], [4.889, 4.7, 18.014], [8.418, 6.358, 15.287], [3.39, 0.865, 15.8], [6.314, 3.912, 12.416], [0.1, 3.373, 14.248], [3.308, 6.007, 16.131], [3.13, 2.27, 19.078], [1.501, 1.381, 14.633], [-0.218, 1.129, 16.12], [1.864, 5.384, 14.039], [5.342, 0.598, 14.328]]}, "notes_on_the_results": {"known_limit": "Where our DFT code holds a lanthanide's 4f shell in the core, it uses pslibrary's PAW files with an added f projector. That projector was set by agreement with VASP, so a repeat in VASP isn't wholly independent. "}, "run_times": ["melt and quench of 2 cells with the learned potential PET-MAD, 64 runs (162 atoms): 2,085 to 5,682 s each on 4 vCPUs (AMD EPYC, Intel Xeon).", "r²SCAN relaxation in our DFT code, 128 runs (162 atoms): 158 to 825 s each on 16 vCPUs (AMD EPYC, Intel Xeon).", "HSE06 single point in our DFT code, 4 runs (162 atoms): 717 to 1,024 s each on 16 vCPUs (Intel Xeon)."]}